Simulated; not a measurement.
{"step": "CHNCH* → HCN* + CH*", "face": "tetragonal MoSi₂(112)", "about": "Part of a network of reactions for the thermal atomic layer deposition of MoSi2 on itself. The slab was cut from the crystal at rev-vdW-DF2's lattice (a = 3.215, c = 7.867 Å), and is 8.3 Å thick, with its lowest 57% of atoms held and Si outermost. In rev-vdW-DF2 it had the lowest surface energy of 19 endings of 9 low-index faces that aren't polar, each in its smallest cell, at chemical potentials midway between those of the film's equilibria with its two neighbouring solids. In rev-vdW-DF2's tests of this slab with Cl, CO and an adatom, a finer k-mesh than the energies' moved an energy of adsorption by up to 0.02 eV (1.8%), a wider cell (where the site was the same) by 0.03 eV (2.3%), and more held layers by 0.09 eV (7.4%), where the percentages are of those energies' mean size. Its outer atoms shift off their symmetric places, in patterns that lie within 0.02 eV a cell of one another. The film is taken to be this form of the crystal, though it may grow in another, or be amorphous.", "method": "Plane-wave PAW DFT in our DFT code. rev-vdW-DF2 made the structures and vibrations, from starts that learned potentials proposed, and r²SCAN+rVV10, optB88-vdW and RPBE are single points on those structures. optB88-vdW is close kin to rev-vdW-DF2, so their agreement shows little, and RPBE has no dispersion, so it binds large fragments too weakly. A star marks what is adsorbed. Each fragment is alone in its cell on a clean face, where a film that grows is crowded and rough. Energies are electronic, with no zero-point energy unless they say so. The slab is Mo24Si60, with its lowest 48 atoms held, in a cell of 1.24 nm² by 25 Å, with a dipole correction. Its k-mesh is 2×2 shifted for structures and 3×3 for energies, which are extrapolated from a Gaussian smearing of 0.2 eV. Each energy had a search for lower electronic states. rev-vdW-DF2's also tested for a magnet, and the other methods have spin only where it found one. Wavenumbers are with the slab held still, so by the reduced mass the stretch of a bond to one of its atoms is too low, by up to about half where that atom is much the lighter. Reactants and products are each at their lowest found, and apart, from runs that aren't among those timed here. Atoms count as bonded within 1.22 times the sum of their covalent radii plus 0.1 Å, and hollows of different stacking aren't told apart.", "search": "The learned potential PET-MAD began 18 scans and 40 guesses with the bonds half made, and refined the lowest, which it also tried at 24 other places. Another learned potential climbed from 32 copies of the lowest tops. DFT tried 4 of the lowest paths, and a lower one may exist. Moves between sites and conformers are taken to be faster than the step. One calculator jumped between all these structures, which is the likely cause of any warning on its trajectory's energy.", "known_errors": ["Against 15 barriers of small molecules on Ru, Rh, Ir and NiAl, derived from measurements (three are those of functionals that match molecular beams, one of them RPBE), the mean absolute error was 0.41 eV (46% of the mean size) in rev-vdW-DF2, 0.50 (55%) in r²SCAN+rVV10, 0.35 (39%) in optB88-vdW and 0.16 (18%) in RPBE. On average rev-vdW-DF2 put the 7 from the gas 0.56 eV (77%) too low, the 5 splittings on the surface 0.29 eV (31%) too low and the 3 recombinations 0.28 eV (22%) too high. In rev-vdW-DF2, 29 differences between them of over 0.2 eV (0.87 on average) were 58% off, and 86% had the right sign. So rev-vdW-DF2 missed our pass mark (0.2 eV and 25%, with differences under 50% off and 85% right in sign). RPBE met it. Trends between faces are barely tested. No measured case had a halogen, a precursor or a large ligand, or was on Mo or a silicide.", "A random 162 steps were searched again on PET-MAD alone, about three times as hard and from another seed. In rev-vdW-DF2 its top was over 0.1 eV lower (about 14% of a typical barrier) in 24, and that much higher in 11. Only 10 of the lower ones were converged saddles that lead to the products, and those were at most 0.5 eV lower.", "As a test of the program alone, VASP made r²SCAN+rVV10 single points on the same structures for 1099 steps of smaller fragments without spin. Its barriers differed from our DFT code's by a mean 0.004 eV (0.6% of their mean size), and by at most 0.03."], "outcome": "The top is a saddle that was converged on DFT's forces, with a negative curvature along its mode. DFT relaxations from its two sides gave the structures before and after it. Those could stop at 0.05 eV/Å, so either may be a shelf and no true minimum.", "top_above_the_reactants_eV": {"rev-vdW-DF2": 1.17, "r²SCAN+rVV10": 1.19, "optB88-vdW": 1.15, "RPBE": 1.19, "range": "0.04 eV, 3% of their mean size (0.04 eV without RPBE)"}, "reaction_energy_eV": {"rev-vdW-DF2": -0.93, "r²SCAN+rVV10": -1.0, "optB88-vdW": -0.97, "RPBE": -0.87, "range": "0.13 eV, 14% of their mean size (0.07 eV without RPBE)", "signs": "agree"}, "rates": {"about": "By transition-state theory, at kT/h over the highest in free energy of the top and the two sides, with no tunnelling, diffusion or count of equivalent paths. Where two fragments meet, a constant is per site, and is to be multiplied by both coverages. The adsorbate's atoms vibrate harmonically on a rigid slab, with imaginary modes and those under 50 cm⁻¹ raised to that, which understates the entropy of what is loosely bound.", "°C": [200, 300, 400], "forward": {"rev-vdW-DF2_zero_point_change_to_the_top_eV": -0.07, "rev-vdW-DF2_prefactor_over_the_top_at_300_°C_per_s": "5.8e+12", "log10_rate_constant_per_s": {"rev-vdW-DF2": [1.1, 3.2, 4.6], "r²SCAN+rVV10": [0.8, 2.9, 4.4], "optB88-vdW": [1.2, 3.3, 4.7], "RPBE": [0.8, 2.9, 4.4], "range": [0.4, 0.4, 0.3], "range_without_RPBE": [0.4, 0.4, 0.3]}}, "backward": {"rev-vdW-DF2_zero_point_change_to_the_top_eV": -0.04, "rev-vdW-DF2_prefactor_over_the_top_at_300_°C_per_s": "1.2e+13", "log10_rate_constant_per_s": {"rev-vdW-DF2": [-8.9, -5.0, -2.3], "r²SCAN+rVV10": [-9.9, -5.8, -3.0], "optB88-vdW": [-9.1, -5.2, -2.4], "RPBE": [-8.5, -4.7, -2.0], "range": [1.4, 1.1, 1.0], "range_without_RPBE": [1.0, 0.8, 0.7]}}}, "in_rev-vdW-DF2": {"apart": {"CHNCH*": "C to 1 Si (×2); N to 1 Si", "CH*": "C to 1 Mo and 2 Si", "HCN*": "C to 1 Mo and 1 Si; N to 1 Mo and 2 Si"}, "along_the_path": {"before": {"eV_against_the_top_on_the_structures_mesh": -0.95, "parting_N3–C4_Å": 1.49, "bonded": "C to 1 Mo and 1 Si; N to 1 Mo and 1 Si; C to 2 Si"}, "top": {"eV_against_the_top_on_the_structures_mesh": 0.0, "parting_N3–C4_Å": 2.22, "bonded": "C to 1 Mo and 1 Si; N to 1 Mo and 1 Si; C to 2 Si"}, "after": {"eV_against_the_top_on_the_structures_mesh": -1.26, "parting_N3–C4_Å": 2.61, "bonded": "C to 1 Mo and 1 Si; N to 1 Mo and 2 Si; C to 1 Mo and 3 Si"}}, "at_the_top": {"bonds_to_the_slab_Å": {"C1–Si(s)": [1.87], "C1–Mo(s)": [2.35], "N3–Si(s)": [1.76], "N3–Mo(s)": [2.35], "C4–Si(s)": [1.83, 1.92]}, "own_bonds_Å": {"C1–H2": 1.1, "C1–N3": 1.33, "C4–H5": 1.1}, "bader_charge_e": -2.88, "bader_charges_e": {"C1": -0.27, "H2": 0.07, "N3": -1.43, "C4": -1.33, "H5": 0.07}, "work_function_eV": {"clean": 4.58, "with_it": 4.3}, "d_band_centre_of_the_bonded_atoms_when_clean_eV": -0.28, "largest_move_of_a_slab_atom_Å": 0.61, "wavenumbers_cm-1": "257i 239 322 363 458 510 589 616 679 722 887 1155 1282 2984 3030", "structure_Å": "C1 0.00 0.00 1.06; H2 0.64 -0.37 1.87; N3 -0.07 1.31 0.81; C4 1.42 2.94 0.72; H5 1.44 3.51 1.66; Mo(s) 0.77 0.30 -1.14; Si(s) -1.14 -1.03 0.00; Si(s) -0.20 2.69 -0.28; Si(s) 2.71 1.86 0.00"}}, "doubts": ["Some of these results are doubtful; see the notes after them."], "notes_on_the_results": {"doubts": ["CHNCH* moves distant atoms of the slab by up to 0.46 Å, so its energy may include a change of the face itself.", "CH* moves distant atoms of the slab by up to 0.46 Å, so its energy may include a change of the face itself.", "HCN* moves distant atoms of the slab by up to 0.58 Å, so its energy may include a change of the face itself."]}, "run_times": ["a search for a fragment's poses with the learned potential PET-MAD (89 atoms): 479 s on 16 vCPUs (AMD EPYC).", "a search for a step's saddles with the learned potential PET-MAD (89 atoms): 904 s on 16 vCPUs (AMD EPYC).", "rev-vdW-DF2 search for a saddle and its ends in our DFT code, with the learned potential PET-MAD choosing the steps, 2 runs (89 atoms): 376 to 3,622 s each on 16 vCPUs (AMD EPYC).", "rev-vdW-DF2 relaxation of a slab in our DFT code (84 atoms): 23 s on 16 vCPUs (AMD EPYC).", "rev-vdW-DF2 single point on a slab in our DFT code, with a search for lower electronic states, 3 runs (84 to 89 atoms): 16 to 274 s each on 16 vCPUs (AMD EPYC).", "r²SCAN+rVV10 single point on a slab in our DFT code, with a search for lower electronic states, 2 runs (84 to 89 atoms): 92 to 149 s each on 16 vCPUs (AMD EPYC).", "optB88-vdW single point on a slab in our DFT code, with a search for lower electronic states, 2 runs (84 to 89 atoms): 29 to 62 s each on 16 vCPUs (AMD EPYC).", "RPBE single point on a slab in our DFT code, with a search for lower electronic states, 2 runs (84 to 89 atoms): 41 to 43 s each on 16 vCPUs (AMD EPYC).", "searches for saddles and their ends with a learned potential, and not DFT (89 atoms): 29 s on one shared H100.", "rev-vdW-DF2 force constants of an adsorbate by finite differences in our DFT code (89 atoms): 834 s on 16 vCPUs (Intel Xeon)."]}